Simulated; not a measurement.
{"formula": "Cu2AuSbS4", "space_group": "I-42m", "property": "relaxed structure and formation energy", "method": {"name": "r²SCAN", "program": "dft", "known_error": "On compounds other than oxides and halides in our tests, it missed measured formation enthalpies by 0.06 eV per atom and volumes by 1.6% on average. Its competing phases and elements may have used any of our builds. Put on one zero, their energies agreed within 0.13 meV per atom in nine of ten, but about one magnetic run in fifty ended in another state."}, "notes": ["A learned potential took the relaxation's first steps, and DFT finished it. No distortion of lower symmetry was looked for, except any that an order of spins or orbitals brings, so the crystal may be unstable against one.", "The values with spin–orbit coupling rest on a further run, with no atom moved. All the others leave it out.", "The hull is built from a list of measured and predicted phases of these elements, in the same method. Most of those were relaxed by a learned potential and then loosely by DFT, which in a few left the potential's cell as it was.", "In our tests the cohesive energies of 22 transition metals missed by 0.4 eV per atom on average, and a compound carries its elements' errors in proportion.", "The formation energy is relative to fcc Cu, fcc Au, rhombohedral Sb and orthorhombic S₈.", "Our list of phases has no other structure of this formula, so none was compared.", "r²SCAN puts Cu's and Ag's filled d levels too high, so such a compound's gap is typically 0.6 to 1.1 eV too narrow, and can close."], "caution": "Some of these results are doubtful; see the notes after them.", "values": {"formation_energy_eV_per_atom": -0.184, "energy_above_hull_meV_per_atom": 99, "cohesive_energy_eV_per_atom": 3.38, "band_gap_eV": 0.0, "states_at_fermi_level_per_eV_per_atom": 0.04, "unenhanced_sommerfeld_coefficient_mJ_per_K2_per_mol_of_atoms": 0.1, "density_g_per_cm3": 5.77, "volume_Å3_per_atom": 20.65, "magnetic_order": "none", "formation_energy_with_spin_orbit_eV_per_atom": -0.178, "band_gap_with_spin_orbit_eV": 0.0, "states_at_fermi_level_with_spin_orbit_per_eV_per_atom": 0.05, "dimensions_of_bonding": 3, "is_polar": false, "nearest_neighbours_Å": {"Cu–S": 2.3, "Sb–S": 2.43, "Au–S": 2.5}, "neighbours": {"Cu": "4 S at 2.30 Å [CuS₄ tetrahedron, angles 106 to 117°]", "Au": "4 S at 2.50 Å [AuS₄ tetrahedron]", "Sb": "4 S at 2.43 Å [SbS₄ tetrahedron, angles 104 to 112°]", "S": "2 Cu at 2.30 Å, 1 Sb at 2.43 Å and 1 Au at 2.50 Å"}, "shortest_distances_of_other_pairs_Å": {"Cu–Au": 3.87, "Cu–Sb": 3.87, "Cu–Cu": 3.91, "Au–Sb": 3.91}, "lowest_mixture_of_other_formulas": [{"formula": "Cu9Sb4S12", "space_group": "R3", "share_of_atoms": 0.694, "formation_energy_eV_per_atom": -0.347, "structure_is_by_analogy": true}, {"formula": "AuS", "space_group": "C2/m", "share_of_atoms": 0.25, "formation_energy_eV_per_atom": -0.126, "structure_is_from": "our own calculations"}, {"formula": "Sb2S3", "space_group": "Pnma", "share_of_atoms": 0.035, "formation_energy_eV_per_atom": -0.304, "structure_is_from": "the Materials Project"}, {"formula": "S", "share_of_atoms": 0.021}], "energy_above_that_mixture_meV_per_atom": 99}, "structure": {"cell": {"a": 5.528, "c": 10.812}, "sites": [["Cu", "4d", 0, 0.5, 0.25], ["Au", "2a", 0, 0, 0], ["Sb", "2b", 0, 0, 0.5], ["S", "8i", 0.2449, 0.2449, 0.3613]], "relaxed_in": "r²SCAN", "before_relaxation": {"source": "a calculated one from the Alexandria database", "space_group": "I-42m", "cell": {"a": 5.576, "c": 10.954}, "sites": [["Cu", "4d", 0, 0.5, 0.25], ["Au", "2a", 0, 0, 0], ["Sb", "2b", 0, 0, 0.5], ["S", "8i", 0.2475, 0.2475, 0.3606]]}}, "notes_on_the_results": {"notes": ["The states at the Fermi level are averaged over about 0.1 eV. Its bands overlap so little that this average may be what gives it most of them, so they and the Sommerfeld coefficient are only rough.", "Through its 4 S, Cu shares corners with 4 Cu (Cu–S–Cu 117°), 4 Au and 4 Sb. Through its 4 S, Au shares corners with 8 Cu and 4 Sb. Through its 4 S, Sb shares corners with 8 Cu and 4 Au.", "No lower state came from starting with parallel spins.", "It has no gap, as the valence and conduction bands overlap, by at least 0.06 eV.", "With spin–orbit coupling it has no gap, as the valence and conduction bands overlap by at least 0.05 eV. Without it there is none, as they overlap by at least 0.06 eV. The two overlaps come from different k-points, so a change in them needn't all be the coupling's."]}, "run_times": {"relaxation_and_ground_state": ["The learned potential PET-MAD, first guess at the structure, which DFT may not use (8 atoms): 11 s on 4 vCPUs (AMD EPYC).", "r²SCAN single point, 6 runs (8 atoms): from 8 s (200 k-points, light settings) to 21 s (600 k-points) on 4 vCPUs (AMD EPYC), summing to 75 s.", "r²SCAN relaxation (8 atoms, 147 k-points, 5 steps): 17 s on 4 vCPUs (AMD EPYC).", "r²SCAN single point with band energies, 3 runs (8 atoms, 245 k-points): from 10 s (bands at 11 k-points) to 29 s (bands at 128 k-points) on 4 vCPUs (AMD EPYC), summing to 51 s.", "r²SCAN single point with band energies (8 atoms, 245 k-points, bands at 399 k-points): 19 s on 16 vCPUs (AMD EPYC).", "r²SCAN single point with density of states (8 atoms, 147 k-points, 1,176-point k-mesh for the density of states): 21 s on 4 vCPUs (AMD EPYC).", "r²SCAN+SOC single point with density of states (8 atoms, 147 k-points, 1,176-point k-mesh for the density of states): 49 s on 16 vCPUs (AMD EPYC).", "r²SCAN+SOC single point with band energies (8 atoms, 147 k-points, bands at 11 k-points): 10 s on 16 vCPUs (AMD EPYC).", "Together these used 32 vCPU-minutes."]}}